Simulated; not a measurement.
{"formula": "Ca2MgGe2", "space_group": "P4/mbm", "property": "plasma frequency and Fermi velocity", "method": {"name": "r²SCAN", "program": "The DFT code and BoltzTraP2 26.3.1", "known_error": "In our tests on 28 metals, its plasma frequencies missed the measured ones by 13% in the median and were mostly too high, most of all in the magnets Fe and FeSn, at 1.7 and 2.6 times the measured."}, "notes": ["BoltzTraP2 interpolated the bands from 100 irreducible k-points. The sums over the Fermi surface are at 300 K, without spin–orbit coupling. The plasma frequency is Drude's, unscreened. All electrons are taken to have one mean free path λ, which isn't calculated. Correlations that make electrons heavier are left out.", "These are the figures of the magnetic order that is given, and can change much with that order."], "caution": "The crystal's structure or ground state is in some doubt; see the notes after the results.", "structure": {"cell": {"a": 7.281, "c": 4.535}, "sites": [["Ca", "4g", 0.1718, 0.6718, 0], ["Mg", "2b", 0, 0, 0.5], ["Ge", "4h", 0.3762, 0.8762, 0.5]], "relaxed_in": "r²SCAN", "starting_structure": "a calculated one from the Alexandria database"}, "values": {"plasma_frequency_eV": 2.88, "rms_fermi_velocity_1e5_m_per_s": 4.29, "resistivity_times_mean_free_path_1e-16_ohm_m2": 28.6, "lowest_plasma_frequency_eV": 2.77, "highest_plasma_frequency_eV": 3.1, "resistivity_times_mean_free_path_along_best_axis_1e-16_ohm_m2": 19.2, "resistivity_times_mean_free_path_along_worst_axis_1e-16_ohm_m2": 37.7, "spin_polarisation_of_current_percent": 6}, "ground_state": {"method": "r²SCAN", "program": "dft", "energy_above_hull_meV_per_atom": 88, "magnetic_order": "ferromagnetic"}, "notes_on_the_results": {"notes": ["The plasma frequency is 2.77 eV in the ab plane and 3.10 along c, with a root mean square of 2.88.", "The resistivity times λ is 37.7 × 10⁻¹⁶ Ω m² in the ab plane and 19.2 along c, with a harmonic mean of 28.6.", "The mean plasma frequency is 2.10 eV for the majority spin and 1.97 eV for the minority spin, which add in squares. In these sums the two spins have 0.25 and 0.16 states per eV and atom, with root-mean-square velocities of 4.02 and 4.67 × 10⁵ m/s. With one relaxation time, the current's spin polarisation is 6%, in favour of the majority spin.", "The remaining notes are on the crystal's structure and ground state.", "DFT often gives a metal weak moments that the real one lacks, so this one's may not be real."]}, "run_times": {"this_property": ["r²SCAN single point with band energies, 3 runs (10 atoms, 350 k-points, spin-polarised): from 9 s (bands at 42 k-points) to 34 s (bands at 320 k-points) on 16 vCPUs, summing to 60 s.", "BoltzTraP2, band interpolation and Boltzmann transport, 2 runs (10 atoms, 10 bands): 5 s (42 irreducible k-points) and 7 s (100 irreducible k-points) on 4 vCPUs (AMD EPYC).", "Together these used 17 vCPU-minutes."]}}